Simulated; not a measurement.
{"film": "amorphous In–Ga–Zn oxide (In:Ga:Zn = 2:3:1)", "defect": "one added F", "series": "Added F atoms in amorphous In–Ga–Zn oxide (In:Ga:Zn = 2:3:1), from site to site", "method": "Plane-wave PAW DFT in our DFT code, at the one k-point (¼, ¼, ¼) and at the film's own fixed lattice. r²SCAN found the structures, with the middle of a smooth cutoff at 330 eV in the searches and then at 540 eV. HSE06, DD-PBE0 and HISS are single points at those structures, at 510 eV. DD-PBE0 has 1/ε∞ = 0.282 of exact exchange, by the film's calculated ε∞, and HISS is a double range-separated hybrid. An even number of electrons was relaxed without spin, and then tested for a lower magnetic state in r²SCAN, but not in the hybrids. \"HSE06, relaxed\" is no single point, but has each structure converged again in HSE06. At each charge DFT relaxed starting structures about the site. Where a first round of those gave a form of the wanted sort, with an even number of electrons, a learned potential proposed more. The lowest form of that sort was taken, which needn't be the lowest in the cell. Where hops were searched, it then settled, step by step, into any lower minimum that it reaches with its charge kept, either over less than 0.2 eV or, if that minimum is no hop away, by a way no higher than its lowest hop. The film wasn't annealed about it. Only the ion F⁻ was searched, between the film's atoms or in the place of an O that it pushes out. The first starts lay within about 3.5 Å of the chosen O, and were followed wherever they relaxed to. A formation energy has the Fermi level at the same method's conduction edge, counts F from ½F₂ at rest, and has Kumagai and Oba's correction for a charge's images. The edges are from a 2×2×2 mesh through Γ. Electrons that spread over more than a quarter of the atoms are the band's, and give no value. Atoms' charges and spins, lengths and harmonic wavenumbers are r²SCAN's, the last with all but the defect's own atoms held. A free energy adds the ideal gases, those atoms' modes and an O₂'s spin states, less the chosen O's three modes for each O of the film that those atoms include or replace, and no other change in the film's vibrations or edges. To see whether the glass itself had relaxed, each of r²SCAN's forms was undone and relaxed, which can miss a gain. A form one hop away wasn't, and may include one. It's the end of a hop that was recorded, and others may end lower. In, Ga and Zn count as bonded to O, F or N within 2.65, 2.35 and 2.5 Å, and to Cl within 0.35 more. Two anions are bonded within 2.1 Å, or 2.3 with Cl. A metal's count of O leaves out an added O₂. Its bond to O is broken or made if it passes that length by 0.15 Å on both sides. Coordinates are in Å from the middle of the defect's anions, or from the O that has most of a lone hole, as are a form's distances to the chosen site and to other forms. The film's change leaves out any atom that is added or taken out, with its bonds.", "film's_making": "The film is modelled by 8 cubic, periodic and stoichiometric cells of 174 atoms, with no surface and no hydrogen of their own. A learned potential cooled each from a melt, at 10 K/ps from 1,900 to 700 K, at no pressure. r²SCAN relaxed the cells to zero pressure, though a cube keeps a shear stress of about 1 GPa, and aged them: it put a vacancy (neutral, and +2) or a proton at each O, or a hydride beside each metal atom, relaxed, undid that and relaxed again, and kept any form that was over 0.04 eV lower with no O–O or metal–metal bond. A wider search can still find lower ones. A sputtered or ALD film isn't made so, and its structure may differ.", "known_errors": "At 30 sites of ten such defects in three compositions, r²SCAN's search was repeated with up to twice the starts and other random shakes. Of their 55 forms, 51 kept their energy within 0.05 eV. The other four differed by 0.3 to 0.5 eV (20 to 35% of r²SCAN's mean gap), two each way, so a search can miss a lower form. In cells four times as large, relaxed again in r²SCAN at the lower cutoff and with no new search, 55 formation energies moved by 0.13 eV, and 39 levels by 0.12 (root mean squares; both about 9% of that gap). Those of charged added O, of two holes and of two trapped electrons moved by up to 0.5. At the same structures, 16 r²SCAN levels differed in VASP by 0.04 eV, and 47 formation energies by 0.08 (root mean squares; 3 and 6% of that gap).", "lab_check": "No energy or level of this defect in an amorphous film was compared with a measurement, so those and their trends with composition are unchecked. In crystals, the enthalpies of making ZnF₂ and GaF₃ from their metals' oxides and F₂, with O₂ given off, were compared with measured ones, at 298 K and with r²SCAN's harmonic modes. HSE06's were 2.5% off (0.05 eV for each F; a root mean square), within our bar of 0.2 eV, r²SCAN's and DD-PBE0's 3%, and HISS's 6%. HSE06's gap of amorphous InGaZnO₄ is 21% under measured ones, and DD-PBE0's and HISS's are 8 to 9% over.", "cell": {"atoms": "In24 Ga36 Zn12 O102", "side_Å": 12.98, "film's_density_g/cm³": 5.81}, "site": "cell 2, site 93, an O that was chosen at random, apart from its cell's others", "cell's_gap_eV": {"r²SCAN": 1.59, "HSE06": 2.67, "DD-PBE0": 3.68, "HISS": 3.64, "HSE06, relaxed": 2.68}, "calculated_static_permittivity_in_the_correction": 12.9, "charges": [{"charge": "−1", "starting_structures": "45", "it_is": "a fluoride ion", "its_anions": [{"atom": "F", "its_metals_(and_how_many_O_each_has)": "Ga at 1.96 Å (5 O), Zn at 2.04 Å (3 O)", "Bader_charge_e": -0.8}], "from_the_chosen_site_Å": 1.56, "film's_change": {"furthest_move": "O by 1.53 Å", "move_over_0.5_Å": "4 O, 1 In and 1 Ga", "bonds_broken": "3 In–O, 3 Ga–O and 3 Zn–O", "bonds_made": "2 In–O and 2 Zn–O"}, "atoms_within_3.5_Å_xyz": "F 0.00 0.00 0.00; Ga 0.90 0.91 1.49; Zn -0.60 -1.92 -0.36; O -0.99 2.15 1.06; Ga -0.13 -0.15 -2.59; O -1.84 -0.14 -1.94; In 0.11 2.56 -0.81; O 1.85 1.95 0.14; O 0.53 -1.75 -2.00; O -0.20 0.03 2.77; O 2.29 -0.43 1.52; O 0.27 -2.64 1.25; O 0.67 1.49 -2.55; O -2.62 -0.89 1.37; Ga 0.00 -1.78 2.80; In -2.05 1.04 2.53", "its_own_atoms'_wavenumbers_cm⁻¹": [414, 252, 215], "formation_energy_eV": {"r²SCAN": -2.67, "HSE06": -2.68, "DD-PBE0": -3.19, "HISS": -3.5, "HSE06, relaxed": -2.71}, "of_which_the_images'_correction_in_r²SCAN_eV": 0.09, "to_add_for_a_free_energy_eV": {"against": "1 bar of F₂"}}], "notes": ["At charge −1, this is the form into which it settled while its hops were searched, 0.09 eV under the first search's lowest in r²SCAN.", "At charge −1, the film doesn't go back once the defect is undone, but in r²SCAN stays 0.21 eV over where it began."], "note_on_the_runs": "A run of rough relaxations has up to four, with the time of all and the steps of the longest.", "run_times": ["rough r²SCAN relaxations of a search, in our DFT code, 16 runs (174 to 175 atoms): 63 to 1,513 s each on 4 vCPUs (AMD EPYC, Intel Xeon).", "relaxations with a learned potential, and not DFT (175 atoms): 8 s on one shared H100.", "r²SCAN relaxation and single point, in our DFT code, 5 runs (174 to 175 atoms): 191 to 755 s each on 8 vCPUs (AMD EPYC, Intel Xeon).", "single points in HSE06, DD-PBE0, HISS, with the search for lower states, in our DFT code, 2 runs (175 atoms): 46 to 47 s each on one H100.", "HSE06 relaxation and single point, in our DFT code, 2 runs (175 atoms): 28 to 61 s each on one H100.", "r²SCAN force constants by finite differences, in our DFT code, 3 runs (174 to 175 atoms): 194 to 265 s each on 8 vCPUs (AMD EPYC).", "the molecule F₂ in each method, with its modes, in our DFT code (2 atoms): 118 s on 8 vCPUs (AMD EPYC).", "single points in HSE06, DD-PBE0, HISS, with the search for lower states, in our DFT code (174 atoms): 1,868 s on 16 vCPUs (Intel Xeon).", "HSE06 relaxation and single point, in our DFT code (174 atoms): 1,232 s on 16 vCPUs (Intel Xeon).", "single points in r²SCAN, HSE06, DD-PBE0, HISS, with the search for lower states, in our DFT code (174 atoms): 2,889 s on 32 vCPUs (AMD EPYC).", "single points in HSE06, with the search for lower states, in our DFT code (174 atoms): 39 s on one H100."]}